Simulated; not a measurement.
{"formula": "LiErSe2", "space_group": "R-3m", "property": "surface energy and band edges", "of": {"face": "(1 0 -1 7)", "termination": "half a plane of Li, with Se at 0.55 Å beneath it as cut"}, "method": {"name": "r²SCAN on a slab, with HSE06 for the band edges that are marked so", "program": "our DFT code", "known_error": "In our tests on ten faces, ionisation energies were on average 0.4 eV off in HSE06 and 0.8 in r²SCAN, and up to 1.1 and 1.7 too low (MgO), and seven faces' affinities 0.3 and 0.4 eV off on average, and up to 0.9 and 1.2; the surface energy is untested."}, "notes": ["The cut leaves half of one plane on each side, and a face that ends in a whole plane can have very different values.", "The cut breaks 12.0 Li–Se (2.83 Å) and 4.8 Er–Se (2.83 Å) bonds per nm², for the two new faces together.", "The band edges leave out the 4f levels of Er, which may really lie in the gap and set the ionisation energy or the affinity.", "The slab is bare and stoichiometric. A learned potential (PET-OMat) chose its cut and starting positions, from which r²SCAN relaxed it, with its middle held. A reconstruction may have been missed.", "The remaining notes are on the crystal's structure and ground state.", "Er is calculated as trivalent, with its 4f electrons held in the core, so their moment and levels are left out. Its PAW file is pslibrary's, regenerated with an added f projector that was set by agreement with VASP.", "The gap in r²SCAN is usually too narrow, but the 4f levels that are left out, above all Pr's and Tb's, can really lie inside a wide gap, and make the real one narrower still."], "caution": "The crystal's structure or ground state is in some doubt; see the notes after the results.", "structure": {"cell": {"a": 4.019, "c": 19.422}, "sites": [["Li", "3a", 0, 0, 0], ["Er", "3b", 0, 0, 0.5], ["Se", "6c", 0, 0, 0.2498]], "relaxed_in": "r²SCAN", "starting_structure": "a calculated one from the Materials Project", "slab": {"atoms": 80, "thickness_A": 21.7, "surface_cell": {"a": 8.04, "b": 10.58, "gamma": 101.0}}}, "values": {"surface_energy_J_per_m2": 0.45, "ionisation_energy_eV": 5.24, "electron_affinity_eV": 3.21, "ionisation_energy_hse06_eV": 5.5, "electron_affinity_hse06_eV": 3.07, "gap_at_face_eV": 2.04, "tensile_surface_stress_averaged_over_directions_N_per_m": 0.3, "outer_atoms_move_out_from_slab_middle_A": {"Li": -0.43}}, "ground_state": {"method": "r²SCAN", "program": "our DFT code", "energy_above_hull_meV_per_atom": 0, "magnetic_order_without_4f_moments": "none"}, "notes_on_the_results": {"notes": ["The remaining notes are on the crystal's structure and ground state.", "Learned potentials relaxed some other structures of this formula and put them higher, and DFT didn't calculate them, so one may still be lower."]}, "run_times": {"this_property": ["The learned potential PET-OMat, first guess at the structure, which DFT may not use (4 atoms): 7 s on 4 vCPUs (AMD EPYC).", "The learned potential PET-OMat, screening and relaxations of candidate slabs, 3 runs (at most 128 atoms): from 18 s (1 face) to 2.0 min (13 faces) on 16 vCPUs, summing to 3.1 min.", "Our DFT code, r²SCAN relaxation in a fixed cell, 6 runs (cell with vacuum): from 14 s (20 atoms, 12 k-points, 4 steps) to 92 s (56 atoms, 4 k-points, 5 steps) on 16 vCPUs (Intel Xeon), summing to 4.0 min.", "Our DFT code, r²SCAN single point, 9 runs: from 9 s (4 atoms, 135 k-points) to 54 s (24 atoms, 15 k-points, cell with vacuum) on 4 vCPUs (Intel Xeon), summing to 4.0 min.", "Our DFT code, r²SCAN single point, 3 runs (cell with vacuum): from 26 s (56 atoms, 4 k-points) to 69 s (80 atoms, 6 k-points) on 16 vCPUs (Intel Xeon), summing to 2.5 min.", "Our DFT code, r²SCAN single point with band energies, 3 runs (cell with vacuum): from 29 s (28 atoms, 15 k-points, bands at 26 k-points) to 2.1 min (80 atoms, 6 k-points, bands at 17 k-points) on 16 vCPUs (Intel Xeon), summing to 3.2 min.", "Our DFT code, r²SCAN single point with band energies (4 atoms, 108 k-points, bands at 1 k-point): 6 s on 4 vCPUs (Intel Xeon).", "Our DFT code, HSE06 single point with band energies (4 atoms, 108 k-points, bands at 3 k-points): 21 s on 16 vCPUs (Intel Xeon).", "Our DFT code, HSE06 single point, 2 runs (6 k-points, cell with vacuum): 1.9 min (16 atoms) and 3.2 min (20 atoms) on 16 vCPUs (Intel Xeon).", "Our DFT code, HSE06 single point (56 atoms, 4 k-points, cell with vacuum): 2.9 h on 32 vCPUs (Intel Xeon).", "Together these used 99 vCPU-hours.", "These runs were for 3 cuts of its faces together."]}}